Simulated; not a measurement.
{"formula": "Pb6B10O21", "space_group": "P-1", "property": "point defect", "of": {"defect": "interstitial H"}, "method": {"name": "DD-RSH-CAM supercell at one k-point, with the atoms held where r²SCAN left them after a search in PBEsol, and corrected for its size", "program": "VASP 6.6.1, with our DFT code for the band gap and the permittivities, and pydefect 0.10.1 for the correction", "known_error": "Hydrogen's levels were 0.13 eV from measured ones on average in eight semiconductors, though in wide gaps it came out deep where a shallow state is also seen."}, "notes": ["VASP then ran DD-RSH-CAM on four of the defect's structures and on the perfect cell, with the atoms held. Those are the states that were stable in r²SCAN or might become so, and the hybrid hasn't tested any other charge. The valence-band top is the perfect cell's highest level, moved by r²SCAN's step from its k-point to the true top, and the gap of 5.5 eV is DD-RSH-CAM's by our DFT code. These values leave out spin–orbit coupling, which narrows the ground state's gap by 0.22 eV. DD-RSH-CAM's share of exact exchange falls from 100% at short range to 27% at long range, which is the inverse of the crystal's electronic permittivity, and is half way between at 0.4 Å.", "Only its likeliest places were calculated, so a lower one may have been missed. Only the nearest neighbours are listed, so longer bonds may be left out.", "In our tests on nine oxides of Zn, Cd or main-group metals, DD-RSH-CAM's gap was always wider than the measured one, by 0.7 eV on average. So this gap may be too wide, and levels may lie nearer one edge or both than is given.", "The remaining notes are on the crystal's structure and ground state.", "The gap in r²SCAN is typically 20 to 30% too narrow, by our tests.", "With spin–orbit coupling a gap in r²SCAN is usually too narrow, so it needn't be nearer the real one than the gap without."], "caution": "Some of these results are doubtful; see the notes after them.", "values": {"host_band_gap_eV": 5.52, "stable_charges": [1, -1], "transition_levels": [{"charges": "+1/-1", "above_valence_band_eV": 3.86, "below_conduction_band_eV": 1.66}]}, "structure": {"cell": {"a": 6.848, "b": 7.007, "c": 11.185, "alpha": 82.92, "beta": 78.3, "gamma": 61.16}, "sites": [["Pb", "2i", 0.0344, 0.7608, 0.5898], ["Pb", "2i", 0.241, 0.2638, 0.064], ["Pb", "2i", 0.3438, 0.1433, 0.6986], ["B", "2i", 0.1674, 0.5344, 0.2979], ["B", "2i", 0.2179, 0.869, 0.9451], ["B", "2i", 0.2768, 0.8255, 0.2415], ["B", "2i", 0.4444, 0.5672, 0.796], ["B", "2i", 0.4727, 0.3291, 0.4272], ["O", "1a", 0, 0, 0], ["O", "2i", 0.0312, 0.4816, 0.7112], ["O", "2i", 0.1135, 0.7674, 0.2938], ["O", "2i", 0.2328, 0.0375, 0.2379], ["O", "2i", 0.2455, 0.4286, 0.4179], ["O", "2i", 0.2604, 0.6828, 0.8919], ["O", "2i", 0.3519, 0.4227, 0.2002], ["O", "2i", 0.3717, 0.6641, 0.6739], ["O", "2i", 0.3737, 0.9359, 0.9455], ["O", "2i", 0.4475, 0.7778, 0.471], ["O", "2i", 0.4989, 0.6697, 0.2001]], "relaxed_in": "r²SCAN", "starting_structure": "a measured one from the Crystallography Open Database"}, "ground_state": {"method": "r²SCAN", "program": "our DFT code", "energy_above_hull_meV_per_atom": 1, "magnetic_order": "none"}, "notes_on_the_results": {"notes": ["Charges from +1 to −1 were calculated, in a supercell of 111 atoms whose images lie 11.9 Å apart. There, at one mean-value k-point, away from Γ, VASP relaxed twelve defect structures with PBEsol, and then, with r²SCAN, the best at each charge that the defect held. A relaxation stops, often at its first step in the second functional, once it is predicted to gain under 4 meV more in the first or 8 meV in the second, and that gain is counted. One that runs out of steps may have up to 50 meV left. The size correction (after Kumagai and Oba) uses a static permittivity taken as 10.6 to 19.3 by axis. In our DFT code's perturbation theory with r²SCAN a polar vibration is too near zero in frequency to fix the permittivity, and that vibration is taken as real and very soft.", "As the Fermi level rises through the gap, the defect's charge goes from +1 to −1. (+1/−1) lies 3.86 eV above the valence-band top and 1.66 eV below the conduction-band bottom. It takes more than one electron at once (negative U), and there the charge 0 lies 0.40 eV higher.", "Counting from the valence-band top, the study from r²SCAN's energies, in HSE06's gap of 4.4 eV, has (+1/−1) at 2.86 eV. That puts (+1/−1) 1.50 eV below HSE06's conduction-band bottom.", "At a charge of +1, it has 1 O at 0.97 Å. At a charge of −1, it has 1 B at 1.29 Å, and one O atom has moved 0.9 Å away from it."]}, "run_times": {"this_property": ["Our DFT code, r²SCAN DFPT permittivity and Born charges with their ground state (37 atoms, 24 k-points, further k-points of its own for the field's response): 33 s on 16 vCPUs (Intel Xeon).", "Our DFT code, RPA@r²SCAN dielectric matrix at one q-point with its ground state (37 atoms, 4 k-points, 1,920 empty bands, 150 eV screening cutoff): 1.9 min on 16 vCPUs (AMD EPYC).", "Our DFT code, DD-RSH-CAM single point (37 atoms, 18 k-points): 3.4 min on 16 vCPUs (Intel Xeon).", "Our DFT code, DD-RSH-CAM's screened stand-in single point with band energies (37 atoms, 18 k-points, bands at 3 k-points): 4.1 min on 16 vCPUs (Intel Xeon).", "Our DFT code, r²SCAN single point (37 atoms, 24 k-points): 6 s on 16 vCPUs (AMD EPYC).", "Our DFT code, HSE06 single point with band energies (37 atoms, 18 k-points, bands at 3 k-points): 3.5 min on 16 vCPUs (AMD EPYC).", "Our DFT code, r²SCAN single point with band energies (37 atoms, 48 k-points, bands at 4 k-points): 16 s on 16 vCPUs (AMD EPYC).", "Our DFT code, r²SCAN DFPT Γ-point phonons, permittivity and Born charges with their ground state (37 atoms, 24 k-points, further k-points of its own for the field's response): 2.1 min on 16 vCPUs (Intel Xeon).", "pydefect, finite-size charge corrections, 19 runs: 2 to 5 s each on 4 vCPUs (AMD EPYC), summing to 48 s.", "Its runs, timed or not, include those on the perfect crystal, and the semilocal search for the defect's structures."]}}